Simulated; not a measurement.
{"formula": "KIr(PO4)2", "space_group": "C2/m", "property": "band gap", "method": {"name": "HSE06, without phonons or spin–orbit coupling", "program": "The DFT code (and the DFT code for the ground state's spin–orbit coupling)", "known_error": "In our one test on a magnet of a 4d or 5d metal HSE06's gap was about 2 eV wider than the measured one, and in 44 magnetic insulators of 3d metals it missed by 0.7 eV on average."}, "notes": ["Whether the gap is direct is judged in the zone of the magnetic cell, which is twice as large as the crystal's primitive cell and folds its bands.", "HSE06 with spin–orbit coupling isn't set up here for magnets.", "Spin–orbit coupling, which is left out, may change this gap.", "An atomic sphere holds only a third to three quarters of a 4d or 5d ion's spin.", "The remaining notes are on the crystal's structure and ground state.", "The ground state's two gaps alone don't show whether spin–orbit coupling has inverted the bands.", "The magnetic orders were compared without spin–orbit coupling, which is strong on Ir, and can change which is lowest.", "r²SCAN can choose the wrong magnetic order, or give one to a crystal that really has none."], "caution": "Some of these results are doubtful; see the notes after them.", "values": {"band_gap_eV": 1.55, "gap_type": "direct", "least_direct_gap_eV": 1.55, "band_gap_with_spin_orbit_eV": null, "sizes_of_the_largest_moments_within_atomic_spheres_μB": {"Ir": 0.84}}, "structure": {"cell": {"a": 8.03, "b": 5.199, "c": 7.958, "beta": 94.89}, "sites": [["K", "2a", 0, 0, 0], ["Ir", "2c", 0, 0, 0.5], ["P", "4i", 0.3702, 0, 0.6952], ["O", "4i", 0.242, 0, 0.5366], ["O", "4i", 0.3071, 0, 0.8641], ["O", "8j", 0.0141, 0.2603, 0.3252]], "relaxed_in": "r²SCAN", "starting_structure": "a calculated one, made by putting other elements into a structure from the Materials Project or the Crystallography Open Database and relaxing it with the learned potential PET-OMat"}, "ground_state": {"method": "r²SCAN", "program": "The DFT code, and the DFT code for spin–orbit coupling, in r²SCAN's locally collinear form", "energy_above_hull_meV_per_atom": 8, "band_gap_eV": 0.42, "band_gap_with_spin_orbit_eV": 0.26, "magnetic_order": "antiferromagnetic"}, "notes_on_the_results": {"notes": ["HSE06 can hold up moments and open a false gap in a compound of a 4d or 5d metal that is really a metal, as many ruthenates and molybdates are.", "The remaining notes are on the crystal's structure and ground state.", "In its magnetic order, a distortion strains the crystal by up to 0.2% and shifts atoms by up to 0.01 Å, which is averaged out in the structure that is given.", "By the formula's charges, its Ir has four 5d electrons, and in an octahedron spin–orbit coupling usually leaves such an ion with no moment (J = 0). So the real crystal may well have no moments on Ir, and no order of them. In our tests K₂OsBr₆ and Ba₂YIrO₆ kept their moments even with the coupling, though both are really non-magnetic (Warzanowski et al., doi:10.1103/PhysRevB.108.125120, 2023; and Hammerath et al., arXiv:1707.06027, 2017).", "The two runs' gaps are 0.26 eV with the coupling and 0.44 eV without it. The gap with the coupling is given as it stands, so its difference from the ground state's own gap includes the change of PAW data. The spins' common axis was held where it started, and another may be lower in energy.", "With spin–orbit coupling, Ir's spin density can point many ways within each atom, and r²SCAN has no unique form for that. The run with it takes the locally collinear form, which follows the spin's direction at each point. The gap and Ir's spin can depend strongly on that choice, and on the code. The projected form, which is the DFT code's default and takes only the spin along one axis, tends to give narrower gaps, and the multicollinear form wider ones. None is known to be the most accurate."]}, "run_times": {"this_property": ["HSE06 single point with band energies (24 atoms, 32 k-points, bands at 3 k-points, spin-polarised): 51 s on 16 vCPUs (AMD EPYC)."]}}